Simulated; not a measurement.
{"formula": "Cd4As2I3", "space_group": "Pa-3", "property": "the band gap in LAK, TASK, mTASK or HLE17, semilocal stand-ins for a hybrid", "method": {"name": "a meta-GGA made for gaps, starting from the crystal as relaxed in r²SCAN+rVV10", "program": "VASP 6.6.1", "settings": {"functional": "LAK"}, "run_in": "LAK", "in_general": "Each meta-GGA is self-consistent on the ground state's structure and magnetic order, without spin–orbit coupling. Against measured gaps, our mean signed errors for s–p semiconductors and for insulators over 4.5 eV were: TASK +0.1 and −0.5 eV, mTASK +0.4 and +0.5, LAK −0.2 and −2.4, HLE17 −0.3 and −1.7, and r²SCAN −0.6 and −2.5. All were low for oxides with empty d shells, and TASK averaged −0.7 in oxides and fluorides. VASP gives the levels, and our own scripts find the band edges. Any check in GPAW calls Libxc through a wrapper of our own for LAK and HLE17, and makes some of its PAW files afresh."}, "values": {"band_gap_in_LAK_in_eV": 2.08, "excess_of_the_least_direct_gap_over_the_band_gap_in_LAK_in_eV": 0.02}, "structure": {"cell": {"a": 13.018}, "sites": [["Cd", "8c", 0.2174, 0.2174, 0.2174], ["Cd", "24d", 0.0003, 0.244, 0.5332], ["As", "8c", 0.1029, 0.1029, 0.1029], ["As", "8c", 0.4465, 0.4465, 0.4465], ["I", "24d", 0.0619, 0.7427, 0.6879]], "relaxed_in": "r²SCAN+rVV10", "starting_structure": "a measured one from the Crystallography Open Database"}, "notes_on_the_results": {"notes": ["Band gap in LAK, by VASP, on the structure that r²SCAN+rVV10 gave: 2.08 eV, indirect, from a point near k = (0.37, 0.13, 0) to Γ. At their nearest, the two edges' k-points lie 0.19 Å⁻¹ apart. The least direct gap is 2.10 eV, at Γ. Here k is in the reciprocal axes of the conventional cell.", "Band gap in r²SCAN+rVV10 itself, by our DFT code in the ground state: 1.82 eV, indirect, from a point near k = (0.33, 0, 0) to Γ."]}, "run_times": {"this_calculation": ["VASP, LAK ground state and band-edge search (72 atoms, 4 k-points): 2.6 h on 60 vCPUs (AMD EPYC)."]}}